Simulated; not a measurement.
{"formula": "CoRhIr4", "space_group": "Cmc2_1", "property": "altermagnetism and spin splitting", "method": {"name": "r²SCAN", "program": "dft", "known_error": "Its classing of a given order agreed with a second analysis for all 137 antiferromagnets in our tests, so it is as sure as the calculated order and structure."}, "notes": ["The values leave out spin–orbit coupling.", "The remaining notes are on the crystal's structure and ground state.", "r²SCAN puts the magnetic metals Cr, Fe and Co too low in energy beside many of their compounds, so one that has been made can seem unstable, most of all where that element is among its competing phases.", "r²SCAN can give a metal moments that are too large, or that the real one lacks, and can choose the wrong order."], "values": {"is_altermagnet": false, "largest_spin_moment_within_a_sphere_μB": 2.14, "best_other_order_less_best_altermagnet_meV_per_magnetic_atom": -33}, "structure": {"cell": {"a": 2.696, "b": 13.957, "c": 8.749}, "sites": [["Co", "4a", 0, 0.1688, 0], ["Rh", "4a", 0, 0.2782, 0.2493], ["Ir", "4a", 0, 0.0558, 0.7503], ["Ir", "4a", 0, 0.1671, 0.497], ["Ir", "4a", 0, 0.3871, 0.7475], ["Ir", "4a", 0, 0.4953, 0.5002]], "relaxed_in": "r²SCAN", "starting_structure": "a calculated one from the Alexandria database"}, "ground_state": {"method": "r²SCAN", "program": "dft", "energy_above_hull_meV_per_atom": 46, "magnetic_order": "antiferromagnetic"}, "notes_on_the_results": {"notes": ["In the calculated order, spins are parallel out to 2.70 Å, and opposed in half of the Co–Co pairs at 5.11 Å and in none at 5.39 Å. The real crystal's pattern can be another.", "It isn't an altermagnet, since a translation takes one spin's atoms to the other's, which makes the two spins' bands the same at every k-point. Of the orders that were searched, the best altermagnet lies 33 meV per Co higher. That compares the best order of each sort on the structure and k-points of the search's rougher runs, and so leaves out what each gains by relaxing."]}}